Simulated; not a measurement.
{"formula": "Sc2CuZn", "space_group": "P4/mmm", "property": "orbital make-up of the electronic states", "method": {"name": "r²SCAN, with Löwdin's projections of the states", "program": "our DFT code", "known_error": "In our tests on 61 crystals, our DFT code and VASP agreed within 0.05 eV on a centre and 1 point on a share nine times in ten, but another choice of orbitals often changes a share by 10 to 60% of itself, and typically moves a centre by 0.1 eV, or by 0.3 for an early metal's d and 0.7 for a metal's p."}, "notes": ["Our DFT code projects the states on free atoms' orbitals, made orthogonal by Löwdin's method, and our own script averages over energy, so counts and shares are approximate.", "A shell's centre is the mean energy of the middle 80% of its filled states, over all its element's atoms, and its marks are the means around their 10% and 90% points. Its count includes its share of the bonds, so a formally empty shell has one too.", "In our tests against measurement (in arXiv:1505.05245 and arXiv:2007.11150), r²SCAN put the d states of Zn and Cd 1.6 to 3.2 eV too high.", "Energies are from the Fermi level, and states are counted down to −12 eV, or −17 for Sc 3d and Zn 3d. A shell may have gaps between its marks, so its centre is a mean and needn't be a level. Weight in a distant band can pull a mark far out, and the centre too.", "Densities of states are of both spins, and are converged to about 5%, except beside narrow peaks and in dips. Those at the Fermi level are averaged over about 0.1 eV, so beside a steep edge they take in its tail.", "The rest of the states lies in shells that aren't named, such as most elements' outer s, or in no orbital, as between the atoms. Most metals' empty p shells aren't projected on, so their neighbours' counts and shares take in part of that weight.", "The d shell of Sc is wide enough to take in part of the neighbours' states, so its weight in the filled states and at the Fermi level can be too high."], "structure": {"cell": {"a": 4.642, "c": 3.289}, "sites": [["Sc", "2e", 0, 0.5, 0.5], ["Cu", "1a", 0, 0, 0], ["Zn", "1c", 0.5, 0.5, 0]], "relaxed_in": "r²SCAN", "starting_structure": "a guess, made by putting other elements into a known structure and scaling its cell"}, "values": {"filled_shells": {"Sc 3d": {"electrons_per_atom": 2.0, "centre_eV": -1.73, "lower_mark_eV": -4.3, "upper_mark_eV": -0.3}, "Cu 3d": {"electrons_per_atom": 9.7, "centre_eV": -3.25, "lower_mark_eV": -3.6, "upper_mark_eV": -2.8}, "Zn 3d": {"electrons_per_atom": 9.9, "centre_eV": -7.32, "lower_mark_eV": -7.4, "upper_mark_eV": -7.2}}, "states_at_the_fermi_level_per_eV_per_atom": 0.65, "mean_states_per_eV_per_atom_in_ranges_from_the_fermi_level": {"−1.5 to 0 eV": 0.65, "−0.3 to 0 eV": 0.63, "0 to 0.3 eV": 0.67, "0 to 1.5 eV": 0.85}, "shares_at_the_fermi_level_percent": {"Sc 3d": 65, "Cu 3d": 4, "Zn 3d": 1, "the rest": 31}, "states_at_the_fermi_level_per_eV_per_atom_of_its_element": {"Sc 3d": 0.85, "Cu 3d": 0.095, "Zn 3d": 0.016}}, "ground_state": {"method": "r²SCAN", "program": "our DFT code", "energy_above_hull_meV_per_atom": 10, "magnetic_order": "none"}, "notes_on_the_results": {"notes": ["Within 1.5 eV of the Fermi level the density of states, per eV and atom and averaged over about 0.1 eV, is highest (1.50) at +0.45 eV. It stays above half of that from +0.23 to +0.68 eV. Within 1.5 eV of the Fermi level it is lowest (0.19) at +0.90 eV."]}, "run_times": {"this_property": ["Our DFT code, r²SCAN single point with density of states (4 atoms, 704 k-points, 3,920-point k-mesh for the density of states): 27 s on 4 vCPUs (Intel Xeon)."]}}